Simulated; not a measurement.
{"series": "dissociative adsorption, as the site changes (reaction: Si₃H₈(g) → SiH(SiH₃)₂* + H*; crystal: Si; face: (001)-2×1; cover of the other sites: none; site's atoms: Si and Ge)", "what_changes": "the site", "about": "These values are gathered from the members' own records, and the series may have further members that aren't given here. A pair of members is compared in the methods that have both. The methods disagree on it if two put it in opposite orders, each by more than any stated margin, and it's otherwise too close to tell if one is within that margin. Signs are counted likewise. A percentage is null where the mean size is within the margin. Agreement between methods doesn't show that they're right.", "quantities": [{"quantity": "the barrier from the lowest earlier minimum on the surface to the saddle, in eV", "methods_and_checks": ["Plane-wave PAW DFT on slabs in the DFT code, with no zero-point terms. A learned potential proposed the structures, r²SCAN+rVV10 converged them, and any other method is a single point on those. This sort of step missed our check against measurements. Against 3 measured activation energies of hydrides' and HCl's sticking on Si(001) and Ge(001), with zero-point terms added and the lowest of our mechanisms for each, r²SCAN+rVV10 was off by 0.33 eV on average (98% of their mean size), and too low in each. On the same structures the error was 0.26 eV (77%) in HSE06-D3(BJ), 0.21 eV (62%) in rev-vdW-DF2, 0.19 eV (57%) in RPBE. An apparent activation energy of sticking is only a rough measure of the saddle's energy from the gas. RPBE has no dispersion term, so can put a state that dispersion binds, as it does a large adsorbed molecule, far too high. The methods' agreement is therefore also counted without it."], "members": [{"member": "at neighbouring atoms of two dimers in one row (bare Si and bare Ge)", "note": "Its own record lists a doubt.", "r²SCAN+rVV10": 0.48, "HSE06-D3(BJ)": 0.57, "rev-vdW-DF2": 0.49, "RPBE": 0.36}, {"member": "at the two atoms of one dimer (bare Si and bare Ge)", "r²SCAN+rVV10": 0.25, "HSE06-D3(BJ)": 0.35, "rev-vdW-DF2": 0.39, "RPBE": 0.29}], "agreement": {"margin": 0.03, "all methods but RPBE": {"on_each_member's_sign": {"agree": 2, "disagree": 0}, "on_each_pair's_order": {"agree": 1, "disagree": 0}}, "all methods": {"on_each_member's_sign": {"agree": 2, "disagree": 0}, "on_each_pair's_order": {"agree": 1, "disagree": 0}}, "HSE06-D3(BJ) against r²SCAN+rVV10": {"on_each_member's_sign": {"agree": 2, "disagree": 0}, "on_each_pair's_order": {"agree": 1, "disagree": 0}, "mean_difference": 0.095, "mean_absolute_difference_as_percent_of_the_mean_size": 26.0, "mean_absolute_difference_in_changes_between_members_as_percent_of_their_mean_size": 4.3}, "rev-vdW-DF2 against r²SCAN+rVV10": {"on_each_member's_sign": {"agree": 2, "disagree": 0}, "on_each_pair's_order": {"agree": 1, "disagree": 0}, "mean_difference": 0.075, "mean_absolute_difference_as_percent_of_the_mean_size": 20.5, "mean_absolute_difference_in_changes_between_members_as_percent_of_their_mean_size": 56.5}, "RPBE against r²SCAN+rVV10": {"on_each_member's_sign": {"agree": 2, "disagree": 0}, "on_each_pair's_order": {"agree": 1, "disagree": 0}, "mean_difference": -0.04, "mean_absolute_difference_as_percent_of_the_mean_size": 21.9, "mean_absolute_difference_in_changes_between_members_as_percent_of_their_mean_size": 69.6}}}, {"quantity": "the largest rise on the whole way from the reactants to the products, any desorption included, in eV", "methods_and_checks": ["Plane-wave PAW DFT on slabs in the DFT code, with no zero-point terms. A learned potential proposed the structures, r²SCAN+rVV10 converged them, and any other method is a single point on those. This sort of step missed our check against measurements. Against 3 measured activation energies of hydrides' and HCl's sticking on Si(001) and Ge(001), with zero-point terms added and the lowest of our mechanisms for each, r²SCAN+rVV10 was off by 0.33 eV on average (98% of their mean size), and too low in each. On the same structures the error was 0.26 eV (77%) in HSE06-D3(BJ), 0.21 eV (62%) in rev-vdW-DF2, 0.19 eV (57%) in RPBE. An apparent activation energy of sticking is only a rough measure of the saddle's energy from the gas. RPBE has no dispersion term, so can put a state that dispersion binds, as it does a large adsorbed molecule, far too high. The methods' agreement is therefore also counted without it."], "members": [{"member": "at neighbouring atoms of two dimers in one row (bare Si and bare Ge)", "note": "Its own record lists a doubt.", "r²SCAN+rVV10": 0.48, "HSE06-D3(BJ)": 0.57, "rev-vdW-DF2": 0.49, "RPBE": 0.57}, {"member": "at the two atoms of one dimer (bare Si and bare Ge)", "r²SCAN+rVV10": 0.25, "HSE06-D3(BJ)": 0.35, "rev-vdW-DF2": 0.39, "RPBE": 0.44}], "agreement": {"margin": 0.03, "all methods but RPBE": {"on_each_member's_sign": {"agree": 2, "disagree": 0}, "on_each_pair's_order": {"agree": 1, "disagree": 0}}, "all methods": {"on_each_member's_sign": {"agree": 2, "disagree": 0}, "on_each_pair's_order": {"agree": 1, "disagree": 0}}, "HSE06-D3(BJ) against r²SCAN+rVV10": {"on_each_member's_sign": {"agree": 2, "disagree": 0}, "on_each_pair's_order": {"agree": 1, "disagree": 0}, "mean_difference": 0.095, "mean_absolute_difference_as_percent_of_the_mean_size": 26.0, "mean_absolute_difference_in_changes_between_members_as_percent_of_their_mean_size": 4.3}, "rev-vdW-DF2 against r²SCAN+rVV10": {"on_each_member's_sign": {"agree": 2, "disagree": 0}, "on_each_pair's_order": {"agree": 1, "disagree": 0}, "mean_difference": 0.075, "mean_absolute_difference_as_percent_of_the_mean_size": 20.5, "mean_absolute_difference_in_changes_between_members_as_percent_of_their_mean_size": 56.5}, "RPBE against r²SCAN+rVV10": {"on_each_member's_sign": {"agree": 2, "disagree": 0}, "on_each_pair's_order": {"agree": 1, "disagree": 0}, "mean_difference": 0.14, "mean_absolute_difference_as_percent_of_the_mean_size": 38.4, "mean_absolute_difference_in_changes_between_members_as_percent_of_their_mean_size": 43.5}}}, {"quantity": "the saddle's energy from the gas, in eV", "methods_and_checks": ["Plane-wave PAW DFT on slabs in the DFT code, with no zero-point terms. A learned potential proposed the structures, r²SCAN+rVV10 converged them, and any other method is a single point on those. This sort of step missed our check against measurements. Against 3 measured activation energies of hydrides' and HCl's sticking on Si(001) and Ge(001), with zero-point terms added and the lowest of our mechanisms for each, r²SCAN+rVV10 was off by 0.33 eV on average (98% of their mean size), and too low in each. On the same structures the error was 0.26 eV (77%) in HSE06-D3(BJ), 0.21 eV (62%) in rev-vdW-DF2, 0.19 eV (57%) in RPBE. An apparent activation energy of sticking is only a rough measure of the saddle's energy from the gas. RPBE has no dispersion term, so can put a state that dispersion binds, as it does a large adsorbed molecule, far too high. The methods' agreement is therefore also counted without it."], "members": [{"member": "at neighbouring atoms of two dimers in one row (bare Si and bare Ge)", "note": "Its own record lists a doubt.", "r²SCAN+rVV10": -0.28, "HSE06-D3(BJ)": -0.45, "rev-vdW-DF2": -0.27, "RPBE": 0.57}, {"member": "at the two atoms of one dimer (bare Si and bare Ge)", "r²SCAN+rVV10": -0.58, "HSE06-D3(BJ)": -0.74, "rev-vdW-DF2": -0.44, "RPBE": 0.44}], "agreement": {"margin": 0.03, "all methods but RPBE": {"on_each_member's_sign": {"agree": 2, "disagree": 0}, "on_each_pair's_order": {"agree": 1, "disagree": 0}}, "all methods": {"on_each_member's_sign": {"agree": 0, "disagree": 2}, "on_each_pair's_order": {"agree": 1, "disagree": 0}}, "HSE06-D3(BJ) against r²SCAN+rVV10": {"on_each_member's_sign": {"agree": 2, "disagree": 0}, "on_each_pair's_order": {"agree": 1, "disagree": 0}, "mean_difference": -0.165, "mean_absolute_difference_as_percent_of_the_mean_size": 38.4, "mean_absolute_difference_in_changes_between_members_as_percent_of_their_mean_size": 3.3}, "rev-vdW-DF2 against r²SCAN+rVV10": {"on_each_member's_sign": {"agree": 2, "disagree": 0}, "on_each_pair's_order": {"agree": 1, "disagree": 0}, "mean_difference": 0.075, "mean_absolute_difference_as_percent_of_the_mean_size": 17.4, "mean_absolute_difference_in_changes_between_members_as_percent_of_their_mean_size": 43.3}, "RPBE against r²SCAN+rVV10": {"on_each_member's_sign": {"agree": 0, "disagree": 2}, "on_each_pair's_order": {"agree": 1, "disagree": 0}, "mean_difference": 0.935, "mean_absolute_difference_as_percent_of_the_mean_size": 217.4, "mean_absolute_difference_in_changes_between_members_as_percent_of_their_mean_size": 56.7}}}, {"quantity": "the adsorption energy, in eV", "methods_and_checks": ["Plane-wave PAW DFT on slabs in the DFT code, with no zero-point terms. A learned potential proposed the structures, r²SCAN+rVV10 converged them, and any other method is a single point on those. This sort of step missed our check against measurements. Against 3 measured activation energies of hydrides' and HCl's sticking on Si(001) and Ge(001), with zero-point terms added and the lowest of our mechanisms for each, r²SCAN+rVV10 was off by 0.33 eV on average (98% of their mean size), and too low in each. On the same structures the error was 0.26 eV (77%) in HSE06-D3(BJ), 0.21 eV (62%) in rev-vdW-DF2, 0.19 eV (57%) in RPBE. An apparent activation energy of sticking is only a rough measure of the saddle's energy from the gas. RPBE has no dispersion term, so can put a state that dispersion binds, as it does a large adsorbed molecule, far too high. The methods' agreement is therefore also counted without it."], "members": [{"member": "at neighbouring atoms of two dimers in one row (bare Si and bare Ge)", "note": "Its own record lists a doubt.", "r²SCAN+rVV10": -0.76, "HSE06-D3(BJ)": -1.03, "rev-vdW-DF2": -0.76, "RPBE": 0.21}, {"member": "at the two atoms of one dimer (bare Si and bare Ge)", "r²SCAN+rVV10": -0.83, "HSE06-D3(BJ)": -1.09, "rev-vdW-DF2": -0.83, "RPBE": 0.14}], "agreement": {"margin": 0.03, "all methods but RPBE": {"on_each_member's_sign": {"agree": 2, "disagree": 0}, "on_each_pair's_order": {"agree": 1, "disagree": 0}}, "all methods": {"on_each_member's_sign": {"agree": 0, "disagree": 2}, "on_each_pair's_order": {"agree": 1, "disagree": 0}}, "HSE06-D3(BJ) against r²SCAN+rVV10": {"on_each_member's_sign": {"agree": 2, "disagree": 0}, "on_each_pair's_order": {"agree": 1, "disagree": 0}, "mean_difference": -0.265, "mean_absolute_difference_as_percent_of_the_mean_size": 33.3, "mean_absolute_difference_in_changes_between_members_as_percent_of_their_mean_size": 14.3}, "rev-vdW-DF2 against r²SCAN+rVV10": {"on_each_member's_sign": {"agree": 2, "disagree": 0}, "on_each_pair's_order": {"agree": 1, "disagree": 0}, "mean_difference": 0.0, "mean_absolute_difference_as_percent_of_the_mean_size": 0.0, "mean_absolute_difference_in_changes_between_members_as_percent_of_their_mean_size": 0.0}, "RPBE against r²SCAN+rVV10": {"on_each_member's_sign": {"agree": 0, "disagree": 2}, "on_each_pair's_order": {"agree": 1, "disagree": 0}, "mean_difference": 0.97, "mean_absolute_difference_as_percent_of_the_mean_size": 122.0, "mean_absolute_difference_in_changes_between_members_as_percent_of_their_mean_size": 0.0}}}, {"quantity": "the reaction energy, in eV", "methods_and_checks": ["Plane-wave PAW DFT on slabs in the DFT code, with no zero-point terms. A learned potential proposed the structures, r²SCAN+rVV10 converged them, and any other method is a single point on those. This sort of step missed our check against measurements. Against 3 measured activation energies of hydrides' and HCl's sticking on Si(001) and Ge(001), with zero-point terms added and the lowest of our mechanisms for each, r²SCAN+rVV10 was off by 0.33 eV on average (98% of their mean size), and too low in each. On the same structures the error was 0.26 eV (77%) in HSE06-D3(BJ), 0.21 eV (62%) in rev-vdW-DF2, 0.19 eV (57%) in RPBE. An apparent activation energy of sticking is only a rough measure of the saddle's energy from the gas. RPBE has no dispersion term, so can put a state that dispersion binds, as it does a large adsorbed molecule, far too high. The methods' agreement is therefore also counted without it."], "members": [{"member": "at neighbouring atoms of two dimers in one row (bare Si and bare Ge)", "note": "Its own record lists a doubt.", "r²SCAN+rVV10": -2.37, "HSE06-D3(BJ)": -2.55, "rev-vdW-DF2": -1.91, "RPBE": -0.94}, {"member": "at the two atoms of one dimer (bare Si and bare Ge)", "r²SCAN+rVV10": -2.5, "HSE06-D3(BJ)": -2.78, "rev-vdW-DF2": -2.22, "RPBE": -1.17}], "agreement": {"margin": 0.03, "all methods but RPBE": {"on_each_member's_sign": {"agree": 2, "disagree": 0}, "on_each_pair's_order": {"agree": 1, "disagree": 0}}, "all methods": {"on_each_member's_sign": {"agree": 2, "disagree": 0}, "on_each_pair's_order": {"agree": 1, "disagree": 0}}, "HSE06-D3(BJ) against r²SCAN+rVV10": {"on_each_member's_sign": {"agree": 2, "disagree": 0}, "on_each_pair's_order": {"agree": 1, "disagree": 0}, "mean_difference": -0.23, "mean_absolute_difference_as_percent_of_the_mean_size": 9.4, "mean_absolute_difference_in_changes_between_members_as_percent_of_their_mean_size": 76.9}, "rev-vdW-DF2 against r²SCAN+rVV10": {"on_each_member's_sign": {"agree": 2, "disagree": 0}, "on_each_pair's_order": {"agree": 1, "disagree": 0}, "mean_difference": 0.37, "mean_absolute_difference_as_percent_of_the_mean_size": 15.2, "mean_absolute_difference_in_changes_between_members_as_percent_of_their_mean_size": 138.5}, "RPBE against r²SCAN+rVV10": {"on_each_member's_sign": {"agree": 2, "disagree": 0}, "on_each_pair's_order": {"agree": 1, "disagree": 0}, "mean_difference": 1.38, "mean_absolute_difference_as_percent_of_the_mean_size": 56.7, "mean_absolute_difference_in_changes_between_members_as_percent_of_their_mean_size": 76.9}}}]}